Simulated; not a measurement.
{"formula": "Ba2GeBr6", "space_group": "P2_1/c", "property": "orbital make-up of the electronic states", "method": {"name": "r²SCAN+rVV10, with Löwdin's projections of the states", "program": "our DFT code", "known_error": "In our tests on 61 crystals, our DFT code and VASP agreed within 0.05 eV on a centre and 1 point on a share nine times in ten, but another choice of orbitals often changes a share by 10 to 60% of itself, and typically moves a centre by 0.1 eV, or by 0.3 for an early metal's d and 0.7 for a metal's p."}, "notes": ["Our DFT code projects the states on free atoms' orbitals, made orthogonal by Löwdin's method, and our own script averages over energy, so counts and shares are approximate.", "A shell's centre is the mean energy of the middle 80% of its filled states, over all its element's atoms, and its marks are the means around their 10% and 90% points. Its count includes its share of the bonds, so a formally empty shell has one too.", "Energies are from the valence-band top, and states are counted down to −17 eV. A shell may have gaps between its marks, so its centre is a mean and needn't be a level. Weight in a distant band can pull a mark far out, and the centre too.", "The shares of the highest filled and the lowest empty state are means over any states that are degenerate with them. Those within 0.3 eV can differ, since a flatter band nearby can outweigh that state.", "The rest of the states lies in shells that aren't named, such as most elements' outer s, or in no orbital, as between the atoms. Most metals' empty p shells aren't projected on, so their neighbours' counts and shares take in part of that weight.", "The empty d shell of Ba is projected on for the shares, and not for the counts.", "The d shell of Ba is wide enough to take in part of the neighbours' states, so its weight in the filled states can be too high.", "These states are calculated without spin–orbit coupling, which would split Ba 5p and Br 4p.", "The remaining notes are on the crystal's structure and ground state.", "The gap of a halide in r²SCAN+rVV10 is typically 25 to 35% too narrow, by our tests."], "structure": {"cell": {"a": 6.889, "b": 8.454, "c": 12.114, "beta": 123.19}, "sites": [["Ba", "4e", 0.2892, 0.1102, 0.7429], ["Ge", "2a", 0, 0, 0], ["Br", "4e", 0.1648, 0.0246, 0.2652], ["Br", "4e", 0.2067, 0.6981, 0.0526], ["Br", "4e", 0.3919, 0.1689, 0.0524]], "relaxed_in": "r²SCAN+rVV10", "starting_structure": "a calculated one from the Alexandria database"}, "values": {"filled_shells": {"Ba 5p": {"electrons_per_atom": 6.0, "centre_eV": -12.26, "lower_mark_eV": -12.6, "upper_mark_eV": -12.1}, "Ge 4s": {"electrons_per_atom": 2.0, "centre_eV": -6.07, "lower_mark_eV": -8.8, "upper_mark_eV": -0.2}, "Ge 4p": {"electrons_per_atom": 1.7, "centre_eV": null, "lower_mark_eV": null, "upper_mark_eV": -2.5}, "Br 4p": {"electrons_per_atom": 5.6, "centre_eV": -2.21, "lower_mark_eV": -3.5, "upper_mark_eV": -1.2}}, "shares_within_0.3_eV_of_the_valence_band_top_percent": {"Br 4p": 71, "Ge 4s": 25, "Ba 5d": 2, "the rest": 1}, "shares_within_0.3_eV_of_the_conduction_band_bottom_percent": {"Ge 4p": 56, "Ba 5d": 16, "Br 4p": 16, "the rest": 12}, "shares_of_the_highest_filled_state_percent": {"Br 4p": 73, "Ge 4s": 24, "Ba 5d": 2, "the rest": 1}, "shares_of_the_lowest_empty_state_percent": {"Ge 4p": 56, "Ba 5d": 19, "Br 4p": 14, "the rest": 11}}, "ground_state": {"method": "r²SCAN+rVV10", "program": "our DFT code", "energy_above_hull_meV_per_atom": 12, "magnetic_order": "none"}, "notes_on_the_results": {"notes": ["Part of Ge 4p lies far down, among the s bands, which pull its lower mark down to −14.4 eV, and can pull its centre too, which comes out at −4.49 eV, so neither is given as a value.", "The highest energy at which Ba 5p holds most of the states is −11.99 eV, and the next band begins 4.40 eV above that."]}, "run_times": {"this_property": ["Our DFT code, r²SCAN+rVV10 single point with density of states, 2 runs (18 atoms, 36 k-points, 336-point k-mesh for the density of states): 34 to 67 s each on 16 vCPUs.", "Of these, the runs added for the analysis of the shells (methods run: r²SCAN+rVV10) used 9.1 vCPU-minutes.", "Of these, the runs added for the analysis of the band edges (methods run: r²SCAN+rVV10) used 18 vCPU-minutes.", "A calculation may also rest on runs that weren't added for it."]}}